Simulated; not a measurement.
{"formula": "YP5O14", "space_group": "C2/c", "property": "point defect", "of": {"defect": "Zr on Y's site", "site": ["Y", "4e", 0, 0.4684, 0.25]}, "method": {"name": "r²SCAN supercell at one k-point, searched from several starting structures in PBEsol, corrected for its size, and set against HSE06's band edges", "program": "VASP 6.6.1, with our DFT code for the band edges and the permittivity, and pydefect 0.10.1 for the correction"}, "notes": ["Only the nearest neighbours are listed, so longer bonds may be left out.", "The remaining notes are on the crystal's structure and ground state.", "The gap in r²SCAN is typically 20 to 30% too narrow, by our tests."], "caution": "Some of these results are doubtful; see the notes after them.", "structure": {"cell": {"a": 12.919, "b": 12.791, "c": 12.467, "beta": 91.43}, "sites": [["Y", "4e", 0, 0.0201, 0.25], ["Y", "4e", 0, 0.4684, 0.25], ["P", "8f", 0.0239, 0.3486, 0.5336], ["P", "8f", 0.146, 0.034, 0.9996], ["P", "8f", 0.1488, 0.1683, 0.6029], ["P", "8f", 0.1779, 0.2483, 0.2605], ["P", "8f", 0.1823, 0.3632, 0.8906], ["O", "8f", 0.0239, 0.3983, 0.4273], ["O", "8f", 0.0602, 0.4028, 0.6327], ["O", "8f", 0.0769, 0.0655, 0.087], ["O", "8f", 0.0855, 0.2393, 0.5223], ["O", "8f", 0.0899, 0.1287, 0.693], ["O", "8f", 0.0918, 0.3019, 0.9437], ["O", "8f", 0.113, 0.038, 0.8863], ["O", "8f", 0.1161, 0.1549, 0.2844], ["O", "8f", 0.1291, 0.3491, 0.2322], ["O", "8f", 0.1527, 0.4516, 0.8219], ["O", "8f", 0.1935, 0.0822, 0.5273], ["O", "8f", 0.2419, 0.2731, 0.8348], ["O", "8f", 0.2441, 0.2375, 0.636], ["O", "8f", 0.2496, 0.3966, 0.9916]], "relaxed_in": "r²SCAN", "starting_structure": "a calculated one from the Materials Project"}, "values": {"stable_charges": null, "transition_levels": null, "formation_energy_with_fermi_level_at_valence_band_top_eV": null, "formation_energy_with_fermi_level_in_mid_gap_eV": null}, "ground_state": {"method": "r²SCAN", "program": "our DFT code", "energy_above_hull_meV_per_atom": 0, "magnetic_order": "none"}, "notes_on_the_results": {"notes": ["Charges from +1 to −3 were calculated, in a supercell of 80 atoms whose images lie 9.1 Å apart. There, at one mean-value k-point, away from Γ, VASP relaxed 21 defect structures with PBEsol, and then, with r²SCAN, the best at each charge that the defect held. A relaxation stops, often at its first step in the second functional, once it is predicted to gain under 4 meV more in the first or 8 meV in the second, and that gain is counted. One that runs out of steps may have up to 50 meV left. The size correction (after Kumagai and Oba) uses a static permittivity of 5.6 to 6.1 by axis. Of two sites it is on the one that is lowest at a charge of +1, by 0.03 eV in PBEsol. Its other charges were started only there, and on another site its levels may differ.", "The band edges are HSE06's, by our DFT code, 7.5 eV apart. Aligned by the mean electrostatic potential, HSE06's valence-band top lies 0.85 eV below r²SCAN's, and its conduction-band bottom 0.41 eV above r²SCAN's, whose gap is 6.24 eV with the supercell's settings. Unless it is said below, a deep level stays put while those edges move, so its depth changes by that edge's shift.", "The defect's levels aren't settled, since at a charge of −1 a run didn't finish or didn't settle, and at a charge of −3 the whole cell rearranged. Started from the same rearrangement, the perfect supercell gains nothing that matters in PBEsol, so the rearrangement is the defect's own, and reaches too far for this cell.", "The study goes on without counting those runs of the defect, so none of the numbers below is settled. That leaves no calculated state at a charge of −3, though one there may be stable. It may lie far lower, so any formation energy below may be far too high, and any charge beyond those that were calculated is a guess. As the Fermi level rises through the gap, the defect's charge goes from +1 to −1, then −2. (+1/−1) lies 5.13 eV above the valence-band top and 2.37 eV below the conduction-band bottom. It takes more than one electron at once (negative U), and there the charge 0 lies 0.10 eV higher. (−1/−2) lies 6.83 eV above the valence-band top and 0.67 eV below the conduction-band bottom. A missing state could only deepen the donor level.", "At a charge of +1, it has 8 O at 2.16 to 2.33 Å, where Y had 8 O at 2.28 to 2.40 Å. At a charge of −1, it has 8 O at 2.08 to 2.47 Å, where Y had 8 O at 2.28 to 2.40 Å, and 2 O atoms have moved 1.0 to 1.2 Å off their sites. At a charge of −2, with one unpaired electron and 95% of the atoms' spin on one Zr, it has 8 O at 2.16 to 2.48 Å, where Y had 8 O at 2.28 to 2.40 Å, and 2 O atoms have moved 1.0 to 1.3 Å off their sites.", "Formation energy, not settled: 0.78 eV with the Fermi level in mid-gap (−2.96 eV at the valence-band top and −0.87 eV at the conduction-band bottom), under the conditions of growth that favour the defect most, with chemical potentials, counted from the elements at 0 K, of −8.23 eV for Zr and −9.29 eV for Y, in equilibrium with elemental P, solid P₂O₅ from the Materials Project and solid ZrP₄O₁₂ from the Materials Project. Where the energy is below zero, the defect would form until it had moved the Fermi level.", "At a charge of −1 the defect can capture a hole from the valence-band top, which frees 5.02 eV. Its luminescence isn't settled, since its levels aren't, so these numbers are only for information. The atoms then move, by 9.6 amu^½ Å in mass-weighted distance, and give 2.45 eV to phonons, so the emission peaks at 2.57 eV. Of that relaxation, 0.36 eV is the correction for the cell's size, mostly for the ions' polarisation beyond it. The motion and its forces are only those within the cell. By the forces that set off that motion, the phonons' mean energy is 65 meV, and so the Huang–Rhys factor is 38. That makes the band 0.94 eV wide at half its height in the cold, and 1.02 eV at 300 K. The two states' parabolas cross 0.68 eV up, which is the classical barrier to capture without light. Any error in HSE06's gap passes into these energies. This capture is at the level (0/−1), 5.02 eV above the valence-band top and 2.47 eV below the conduction-band bottom. That isn't among the levels above, since the state at a charge of 0 misses being stable by 0.10 eV where it comes nearest. In that state, with one unpaired electron and 96% of the atoms' spin on one Zr, it has 8 O at 2.26 to 2.35 Å, where Y had 8 O at 2.28 to 2.40 Å.", "At a charge of −1 and −3 at least one starting structure didn't settle, or rearranged the whole cell, and is left out. Where Zr has a partly filled d or f shell, its levels are less sure, since r²SCAN misplaces such a shell.", "These further numbers aren't settled. A state at a charge of −3 isn't counted, since the whole cell rearranged. If it is counted, then by r²SCAN's own states, at +1, 0, −1, −2 and −3, (−1/−3) lies 1.90 eV below the conduction-band bottom."], "on_the_method": {"known_error": "Twenty donors' levels were 0.15 eV from measured ones on average, but the seven deeper than 0.1 eV were 0.4 off and the worst 1.4; formation energies were 0.5 eV off for Schottky and Frenkel pairs, nearly all in halides, and a like calculation of neutral oxygen vacancies was 0.8 eV off."}}, "run_times": {"this_property": ["Our DFT code, r²SCAN single point (80 atoms, 12 k-points): 15 s on 16 vCPUs (AMD EPYC).", "Our DFT code, HSE06 single point with band energies (80 atoms, 9 k-points, bands at 1 k-point): 5.8 min on 32 vCPUs (AMD EPYC).", "Our DFT code, r²SCAN single point with band energies (80 atoms, 30 k-points, bands at 4 k-points): 22 s on 16 vCPUs (AMD EPYC).", "Our DFT code, r²SCAN DFPT Γ-point phonons, permittivity and Born charges with their ground state (80 atoms, 12 k-points, further k-points of its own for the field's response): 7.9 min on 16 vCPUs (AMD EPYC).", "pydefect, finite-size charge corrections, 22 runs: 2 s each on 4 vCPUs, summing to 44 s.", "Its runs, timed or not, include those on the perfect crystal, and any on an element, but not those behind its hull of competing phases."]}}